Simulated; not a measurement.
{"formula": "TlErS2", "space_group": "R-3m", "property": "shifts of the vibrations at Γ with pressure", "method": {"name": "harmonic modes at Γ, from force constants by displacements in r²SCAN+rVV10, in cells with 2% less and more volume, with the shape and atoms relaxed", "program": "Our DFT code, with our own scripts for the modes and their slopes", "known_error": "In our tests on 14 insulators without moments, half of 62 measured slopes, all under 10 cm⁻¹ per GPa, were met within 0.4, and nine in ten within 1.1."}, "notes": ["A Grüneisen parameter is −d ln ν/d ln V, and a slope is that times the frequency over the bulk modulus, both at zero pressure and 0 K.", "Under 50 cm⁻¹ neither a Grüneisen parameter nor a slope counts as a value, since a small error in the forces can change them much.", "In our tests, two codes' Grüneisen parameters differed by up to 0.15 for lines above 170 cm⁻¹, and mostly by up to 0.4 for those from 90 to 150, and none under 90 was compared. For a line near 90 cm⁻¹ that pressure softens fast, they were −5.9 and −4.4.", "Polar modes are taken at their transverse frequencies.", "The vibrations are calculated without spin–orbit coupling, which can shift them with such heavy atoms.", "Our tests of these vibrations against measurement had no crystal with a partly filled 4f shell in the core.", "The remaining notes are on the crystal's structure and ground state.", "Er is calculated as trivalent, with its 4f electrons held in the core, so their moment and levels are left out. Its PAW file is pslibrary's, regenerated with an added f projector that was set by agreement with VASP.", "The gap in r²SCAN+rVV10 is typically 20 to 30% too narrow, by our tests.", "With spin–orbit coupling a gap in r²SCAN+rVV10 is usually too narrow, so it needn't be nearer the real one than the gap without.", "The ground state's values with spin–orbit coupling are our DFT code's without it, plus the changes that VASP finds in r²SCAN, since our DFT code can't add it with our PAW files that hold 4f electrons in the core."], "caution": "The crystal's structure or ground state is in some doubt; see the notes after the results.", "values": {"highest_mode_slope_cm-1_per_GPa": 4.8, "highest_mode_gruneisen_parameter": 0.94, "least_gruneisen_parameter_of_modes_from_50_cm-1": 0.94, "modes": [{"frequency_cm-1": 44, "symmetry": "Eu", "allowed_in": "infrared", "gruneisen_parameter": null, "slope_cm-1_per_GPa": null, "kinetic_energy_and_motion": "Tl 53%, Er 38%"}, {"frequency_cm-1": 74, "symmetry": "A2u", "allowed_in": "infrared", "gruneisen_parameter": 4.4, "slope_cm-1_per_GPa": 5.9, "kinetic_energy_and_motion": "Tl 52%, S 24%, Er 24%"}, {"frequency_cm-1": 180, "symmetry": "Eu", "allowed_in": "infrared", "gruneisen_parameter": 1.64, "slope_cm-1_per_GPa": 5.4, "kinetic_energy_and_motion": "S 76%, Er 24%; stretches Er–S"}, {"frequency_cm-1": 216, "symmetry": "A2u", "allowed_in": "infrared", "gruneisen_parameter": 1.17, "slope_cm-1_per_GPa": 4.6, "kinetic_energy_and_motion": "S 61%, Er 38%; stretches Er–S"}, {"frequency_cm-1": 223, "symmetry": "Eg", "allowed_in": "Raman", "gruneisen_parameter": 1.08, "slope_cm-1_per_GPa": 4.4, "kinetic_energy_and_motion": "S 100%; stretches Er–S"}, {"frequency_cm-1": 283, "symmetry": "A1g", "allowed_in": "Raman", "gruneisen_parameter": 0.94, "slope_cm-1_per_GPa": 4.8, "kinetic_energy_and_motion": "S 100%"}], "bulk_modulus_GPa": 55, "percent_change_of_axes_for_1_percent_of_volume": {"a": 0.34, "c": 0.32}}, "structure": {"cell": {"a": 3.945, "c": 22.391}, "sites": [["Tl", "3a", 0, 0, 0], ["Er", "3b", 0, 0, 0.5], ["S", "6c", 0, 0, 0.2326]], "relaxed_in": "r²SCAN+rVV10", "starting_structure": "a measured one from the Crystallography Open Database"}, "ground_state": {"method": "r²SCAN+rVV10", "program": "our DFT code", "energy_above_hull_meV_per_atom": 0, "magnetic_order_without_4f_moments": "none"}, "notes_on_the_results": {"notes": ["A separate calculation of its harmonic spectrum, by frozen waves, found no imaginary mode at its own wavevectors.", "The remaining notes are on the crystal's structure and ground state.", "The ground state's band edges weren't searched for again with spin–orbit coupling, so its gap with that may be too wide."]}, "run_times": {"this_property": ["Our DFT code, r²SCAN+rVV10 relaxation in a fixed cell, 5 runs (4 atoms, 400 k-points): from 9 s (1 step) to 17 s (3 steps) on 4 vCPUs (AMD EPYC), summing to 62 s.", "Our DFT code, r²SCAN+rVV10 finite-difference Γ-point phonons with their ground state, 3 runs (4 atoms, 196 k-points): 21 to 49 s each on 16 vCPUs, summing to 1.7 min.", "Together these used 31 vCPU-minutes."]}}